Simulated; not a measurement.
{"formula": "YAuGe", "space_group": "P6_3mc", "property": "relaxed structure and ground state", "method": {"name": "LDA", "program": "dft", "in_general": "The crystal is relaxed with density functional theory in a plane-wave PAW code, using LDA, the local density approximation, with spin. DFT starts from a learned potential's guess (PET-MAD or PET-OMat) where that lies near the starting structure, and from the starting structure too where the guess goes far. A few collinear magnetic orders are tried wherever a moment survives, and the relaxation keeps the starting symmetry unless such an order lowers it. All this is at 0 K, for perfectly ordered crystals, without zero-point energy, spin–orbit coupling, a Hubbard U or long-range dispersion forces.", "caveats": ["Its PAW files were made for PBE, and in tests two programs' LDA formation energies typically differed by 0.01 eV per atom, and by 0.02 in oxides."]}, "values": {"volume_Å3_per_atom": 19.74, "density_g_per_cm3": 10.05, "formation_energy_eV_per_atom": -0.936, "band_gap_eV": 0.0, "magnetic_order": "none"}, "structure": {"cell": {"a": 4.375, "c": 7.144}, "sites": [["Y", "2a", 0, 0, 0], ["Au", "2b", "1/3", "2/3", 0.2112], ["Ge", "2b", "1/3", "2/3", 0.7927]], "relaxed_in": "LDA", "starting_structure": "a measured one from the Crystallography Open Database", "before_relaxation": {"space_group": "P6_3mc", "cell": {"a": 4.41, "c": 7.309}, "sites": [["Y", "2a", 0, 0, 0], ["Au", "2b", "1/3", "2/3", 0.2159], ["Ge", "2b", "1/3", "2/3", 0.7909]]}}, "measured": ["Measured at an unlisted temperature: a = 4.410 Å and c = 7.309 Å (Schnelle et al., Journal of Physics Condensed Matter, 1997; COD 1510171). The relaxed volume is 3.8% smaller. In the measured cell, the relaxed fractional coordinates put every atom within 0.03 Å of its measured place."], "notes_on_the_results": {"notes": ["Relaxed YAuGe: space group P6_3mc, 6 atoms in the primitive cell, 19.74 Å³ per atom, 10.05 g/cm³", "Neighbours: Y has 6 Ge (3 at 2.93 and 3 at 3.28 Å), 6 Au (3 at 2.94 and 3 at 3.26 Å) and 2 Y at 3.57 Å. Au has 4 Ge (3 at 2.59 and 1 at 2.99 Å) and 6 Y (3 at 2.94 and 3 at 3.26 Å). Ge has 4 Au (3 at 2.59 and 1 at 2.99 Å) and 6 Y (3 at 2.93 and 3 at 3.28 Å).", "Formation energy: −0.936 eV per atom, from hcp Y (space group P6_3/mmc), fcc Au (space group Fm-3m) and Ge (space group Fd-3m).", "Magnetism: no moments. No lower state came from starting with parallel spins.", "Band gap (LDA): none, as the valence and conduction bands overlap, by at least 0.49 eV. The density of states at the Fermi level, averaged over about 0.1 eV, is 0.16 per eV per atom."]}, "run_times": {"this_calculation": ["LDA single point, 5 runs (6 atoms): from 8 s (320 k-points, light settings) to 16 s (847 k-points) on 4 vCPUs (Intel Xeon), summing to 61 s.", "LDA relaxation (6 atoms, 405 k-points, 6 steps): 22 s on 4 vCPUs (Intel Xeon).", "LDA single point with band energies, 3 runs (6 atoms, 486 k-points): from 14 s (bands at 13 k-points) to 41 s (bands at 470 k-points) on 4 vCPUs (Intel Xeon), summing to 82 s.", "Together these used 11 vCPU-minutes."]}}